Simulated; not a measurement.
{"formula": "Cu5AlP", "space_group": "P4/mmm", "property": "electric field gradients and quadrupole couplings", "method": {"name": "r²SCAN", "program": "dft", "known_error": "In our tests on 74 crystals, 83 quadrupole couplings of various elements lay typically 10% from the measured ones, and within 25% four times in five, though small ones can be far off."}, "notes": ["The gradients are for atoms at rest. Vzz is the tensor's principal value of largest size. A coupling is the size of eQVzz/h, for the isotope's tabulated quadrupole moment Q (Stone, IAEA, INDC(NDS)-0833, 2021). A site's number counts its element's sites in the structure's order."], "caution": "Some of these results are doubtful; see the notes after them.", "structure": {"cell": {"a": 3.786, "c": 6.206}, "sites": [["Cu", "1a", 0, 0, 0], ["Cu", "4i", 0, 0.5, 0.2806], ["Al", "1c", 0.5, 0.5, 0], ["P", "1b", 0, 0, 0.5]], "relaxed_in": "r²SCAN", "starting_structure": "a calculated one from the Alexandria database"}, "values": {"sites": {"Cu1": {"Vzz_1e21_V_per_m2": 0.28, "asymmetry": 0.0, "Vzz_axis": "along c", "isotope": "63Cu", "quadrupole_coupling_size_MHz": 1.47, "highest_NQR_line_MHz": 0.735}, "Cu2": {"Vzz_1e21_V_per_m2": 1.22, "asymmetry": 0.57, "Vzz_axis": "along c", "isotope": "63Cu", "quadrupole_coupling_size_MHz": 6.5, "highest_NQR_line_MHz": 3.42}, "Al": {"Vzz_1e21_V_per_m2": -1.48, "asymmetry": 0.0, "isotope": "27Al", "quadrupole_coupling_size_MHz": 5.24, "highest_NQR_line_MHz": 1.57}, "P": {"Vzz_1e21_V_per_m2": 6.01, "asymmetry": 0.0}}}, "ground_state": {"method": "r²SCAN", "program": "dft", "energy_above_hull_meV_per_atom": 94, "magnetic_order": "none"}, "notes_on_the_results": {"notes": ["At Cu1, a coarser mesh of k-points changes the gradient by 13%.", "By Löwdin's projections, Cu1's d orbitals hold 9.76 electrons, and dxy + dx²−y² − (dxz + dyz)/2 − dz² is −0.03, with z along the axis of Vzz; Cu2's d orbitals hold 9.73 electrons, and dxy + dx²−y² − (dxz + dyz)/2 − dz² is +0.02, with z along the axis of Vzz. These counts move charge from anions to cations, so they compare only between sites with like neighbours, and to about 0.03 electron. A positive imbalance makes Vzz more positive, but uneven p orbitals, which aren't counted, often outweigh it.", "At Al and P, a coarser mesh of k-points may change the gradient by up to a quarter, or by 0.04 × 10²¹ V/m² where it is small."]}, "run_times": {"this_property": ["r²SCAN single point with electric field gradients (7 atoms, 4,356 k-points): 10 s on 16 vCPUs (AMD EPYC).", "r²SCAN single point with electric field gradients (7 atoms, 2,016 k-points): 20 s on 4 vCPUs (AMD EPYC).", "r²SCAN single point (7 atoms, 968 k-points): 17 s on 4 vCPUs (AMD EPYC).", "Together these used 5.1 vCPU-minutes."]}}